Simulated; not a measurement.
{"material": "amorphous SiO₂/largely crystalline HfO₂ with an oxide layer of 50% Ba and 50% Y", "family": "dipole layers between amorphous silica and largely crystalline hafnia", "design": {"dopant": "Y", "codopant": "Ba", "share": 50}, "added_cations_1e14_per_cm2": {"Ba": 3.63, "Y": 3.63}, "method": "Learned potentials made this structure. NEP89 quenched the two films, and PET-MAD relaxed them, and then, with every mass set to 25 u, melted the middle of the stack at 5000 K, held it at 3200 K for 4.5 ps, cooled it to 1400 K in 9 ps and then to 100 K, and relaxed it. r²SCAN at 500 eV (PAW, Γ point, dipole correction) then relaxed it for up to 12 steps, towards 0.12 eV/Å. Atoms tagged 0 stayed where the potentials put them, and those tagged 2 moved as one body. The undoped stacks' and crystalline oxides' values were calculated beforehand in the DFT code, with the same PAW files. A threshold shift is the vacuum step of a blank, which is the same stack with a layer of HfO₂, less this stack's.", "check_against_measurements": "This method missed its check: for six elements, differences between mean shifts were 0.32 V off, where 0.25 was allowed and predicting no change gives 0.44. That supports a large change's direction, and not its size. The other quantities are unchecked. No measured shift was compared for Ba. Measured with Y alone, in other stacks: −0.14 V for 0.1 nm of its oxide, and −0.22 V for 0.7 nm (Zheng et al., IEEE Transactions on Electron Devices, 2022).", "limits": "There is no silicon channel, gate metal or fixed charge, and the layer was put at the interface by hand. The potentials have no explicit long-range electrostatics. PET-MAD's energies favour large dipoles more than r²SCAN's do, so it probably exaggerates differences between layers. The slab's free faces can set its gap. The melt's height is fixed by an assumed volume for each oxide, which the added thickness mostly repeats.", "note": "This is one small glass. Its step scatters from glass to glass by 0.6 to 1.2 V, depending on the layer, so only the mean of many is a prediction. A state's shares are as the DFT code divides it among the atoms, and another division would give other shares.", "zero_of_the_shifts": "The blank only adds HfO₂ to HfO₂, which should shift nothing, yet its vacuum step lies 0.26 ± 0.05 V from that of the stack with no layer, for an unknown cause. So the zero of these shifts is unsure by about that much, and those from the blank were mostly more negative than the measured ones.", "threshold_shift_of_all_cells_V": {"mean": -1.091, "standard_error": 0.063, "cells": 128, "mean_from_the_stack_with_no_layer": -0.827}, "r2SCAN": {"vacuum_step_hafnia_less_silica_eV": -0.258, "slab_gap_eV": 3.908, "highest_filled_state_shares": {"O": 0.94, "Si": 0.0, "Hf": 0.06, "Y": 0.0, "Ba": 0.0}, "lowest_empty_state_shares": {"O": 0.46, "Si": 0.0, "Hf": 0.54, "Y": 0.0, "Ba": 0.0}, "threshold_shift_V": -1.417, "largest_force_left_eV_per_angstrom": 0.11, "dopants": {"Ba": {"effective_coordination_number": 6.1, "oxygen_bond_angstrom": 2.754, "share_of_its_oxygens_on_Si": 0.67, "share_of_its_oxygens_on_Hf": 0.42}, "Y": {"effective_coordination_number": 5.47, "oxygen_bond_angstrom": 2.27, "share_of_its_oxygens_on_Si": 0.73, "share_of_its_oxygens_on_Hf": 0.27}}, "Si_O_Si_bridges": 39, "oxygens_on_one_Si": 18, "O_O_bonds": 0}, "structure_from_the_learned_potentials": {"cell_angstrom": [10.5, 10.5, 30.0], "elements": "O O O Si O O O Si Si Si O O O O Si O O O O O O O O O O Si Si O O O Si Si O Si O O Si O O O Si Si Si O Si O O Si O O O O O O O O Si O Si O O Si Si O Si O Si Si O Si O O O Hf O O Hf O O Hf O O O Hf O O Hf Hf Hf O O Hf Hf O O O Hf Hf O O O O O O O Hf O Hf Hf Hf O O O O O O O Hf O O Hf O O Hf O Hf O O O Hf Hf O Hf O O O O O O O O Hf Hf O Y O Y O O Ba Ba Ba Y O O Y O O Ba O O O", "tags": "100111011010110110000010100110101110001000001010011100100010110000110111221221111112122221112211212222122111121212221111221121111111212112222121111111111111111111", "positions_angstrom": [[10.312, 8.577, 12.778], [8.244, 7.063, 5.434], [1.873, 1.411, 7.253], [8.199, 4.939, 17.245], [1.519, 8.049, 14.729], [2.208, 6.29, 10.463], [1.326, 9.439, 7.522], [7.349, 5.931, 11.271], [9.549, 2.507, 9.899], [7.905, 9.722, 8.73], [5.559, 3.286, 10.505], [9.821, 8.393, 6.712], [8.798, 6.512, 11.787], [1.544, 4.647, 12.605], [4.308, 3.884, 6.643], [4.128, 0.546, 11.49], [3.125, 3.963, 10.687], [9.495, 9.501, 9.059], [7.973, 9.884, 5.519], [5.726, 4.216, 5.919], [7.394, 2.097, 5.786], [3.8, 10.243, 7.748], [9.644, 4.464, 17.876], [7.485, 3.846, 7.836], [7.376, 5.823, 9.656], [7.238, 3.66, 6.223], [0.405, 1.994, 7.003], [10.427, 2.485, 11.272], [7.023, 4.887, 18.419], [1.698, 5.361, 7.989], [4.798, 7.288, 12.526], [2.68, 9.256, 8.37], [4.825, 3.682, 13.137], [3.247, 9.718, 11.383], [8.212, 1.692, 10.207], [7.784, 0.582, 7.849], [1.443, 4.853, 6.459], [3.001, 4.612, 5.948], [7.939, 3.774, 16.138], [8.394, 4.509, 5.444], [8.338, 4.94, 8.694], [3.43, 1.327, 7.643], [1.965, 6.646, 8.928], [0.536, 7.417, 8.985], [9.216, 7.381, 13.182], [4.382, 4.26, 8.246], [9.3, 4.17, 9.762], [0.031, 8.687, 8.115], [7.431, 8.528, 7.691], [2.47, 9.637, 9.941], [4.172, 8.424, 11.566], [6.095, 6.778, 11.709], [0.649, 3.451, 6.366], [0.347, 5.81, 5.655], [7.013, 9.68, 10.037], [4.195, 2.248, 6.555], [9.213, 5.822, 5.97], [9.158, 5.789, 7.597], [6.041, 3.35, 12.206], [9.852, 1.128, 6.122], [5.051, 7.656, 14.048], [2.641, 5.242, 11.609], [8.248, 0.815, 6.295], [3.086, 7.684, 8.31], [8.273, 8.459, 6.276], [10.147, 2.132, 8.398], [1.071, 9.166, 13.686], [4.193, 3.432, 9.624], [3.798, 1.894, 9.115], [8.884, 2.583, 15.535], [7.308, 4.458, 12.049], [3.694, 6.064, 12.525], [9.161, 1.008, 22.29], [5.238, 9.845, 22.991], [5.124, 5.594, 20.462], [3.964, 2.702, 24.188], [5.437, 6.166, 22.678], [8.502, 9.725, 20.705], [9.556, 7.822, 21.871], [1.856, 8.512, 18.916], [7.896, 1.285, 15.549], [8.689, 9.083, 16.429], [3.354, 2.595, 20.123], [2.857, 7.728, 23.935], [5.988, 9.508, 16.901], [1.069, 4.378, 22.495], [5.331, 2.632, 22.648], [7.791, 0.966, 23.826], [0.399, 6.375, 22.478], [0.561, 10.497, 14.512], [8.405, 6.41, 16.645], [7.622, 1.11, 20.274], [2.617, 4.381, 23.798], [3.418, 9.683, 24.383], [8.871, 3.861, 22.016], [7.237, 6.808, 21.62], [10.498, 2.577, 22.755], [2.182, 0.972, 20.321], [6.036, 8.114, 23.48], [6.886, 5.953, 24.175], [3.823, 4.286, 22.152], [6.351, 4.351, 22.271], [1.256, 4.07, 19.242], [8.751, 9.487, 23.788], [1.162, 8.323, 23.025], [0.271, 5.808, 19.047], [3.846, 4.739, 18.341], [8.377, 7.808, 20.078], [7.417, 4.402, 20.481], [8.012, 7.587, 23.35], [2.769, 1.543, 15.78], [9.16, 2.636, 24.308], [3.319, 10.216, 19.112], [1.486, 2.711, 24.36], [1.587, 6.137, 24.239], [1.141, 0.72, 22.82], [5.569, 9.5, 20.937], [7.711, 0.081, 17.132], [1.435, 1.381, 18.391], [8.968, 0.838, 18.543], [10.248, 9.816, 22.227], [3.89, 7.756, 22.277], [1.12, 9.654, 20.515], [3.094, 4.565, 20.195], [6.174, 0.023, 24.566], [5.251, 6.214, 18.485], [6.656, 7.778, 18.966], [6.236, 2.677, 20.579], [1.274, 9.381, 17.239], [5.205, 9.343, 19.074], [10.294, 2.578, 18.769], [0.488, 2.054, 20.71], [7.923, 4.279, 23.673], [6.372, 0.606, 18.779], [6.454, 0.904, 22.261], [1.555, 6.333, 20.581], [9.056, 5.785, 20.134], [6.684, 2.718, 24.156], [9.316, 6.012, 23.686], [3.84, 0.906, 22.312], [4.042, 5.994, 24.197], [1.176, 0.725, 16.407], [2.716, 1.102, 23.959], [8.549, 2.888, 19.759], [9.882, 4.375, 12.553], [10.184, 2.202, 16.512], [6.741, 7.817, 15.631], [10.114, 7.859, 18.943], [5.43, 6.339, 16.526], [3.228, 6.154, 15.326], [4.388, 2.26, 17.733], [8.861, 0.538, 12.67], [6.074, 1.021, 10.429], [9.433, 2.892, 14.056], [6.62, 1.859, 12.382], [10.338, 7.705, 16.321], [1.398, 6.716, 17.606], [7.964, 8.145, 13.786], [2.771, 2.093, 13.186], [2.136, 9.771, 12.593], [9.89, 6.217, 14.066], [3.84, 7.738, 18.741]]}, "structure_after_r2SCAN": {"cell_angstrom": [10.5, 10.5, 30.0], "elements": "O O O Si O O O Si Si Si O O O O Si O O O O O O O O O O Si Si O O O Si Si O Si O O Si O O O Si Si Si O Si O O Si O O O O O O O O Si O Si O O Si Si O Si O Si Si O Si O O O Hf O O Hf O O Hf O O O Hf O O Hf Hf Hf O O Hf Hf O O O Hf Hf O O O O O O O Hf O Hf Hf Hf O O O O O O O Hf O O Hf O O Hf O Hf O O O Hf Hf O Hf O O O O O O O O Hf Hf O Y O Y O O Ba Ba Ba Y O O Y O O Ba O O O", "tags": "100111011010110110000010100110101110001000001010011100100010110000110111221221111112122221112211212222122111121212221111221121111111212112222121111111111111111111", "positions_angstrom": [[10.409, 8.554, 12.513], [8.244, 7.063, 5.434], [1.873, 1.411, 7.253], [8.283, 4.887, 16.94], [1.582, 7.983, 14.482], [2.172, 6.276, 10.458], [1.326, 9.439, 7.522], [7.358, 5.957, 11.199], [9.613, 2.519, 9.897], [7.905, 9.722, 8.73], [5.558, 3.324, 10.491], [9.821, 8.393, 6.712], [8.851, 6.501, 11.596], [1.626, 4.675, 12.626], [4.308, 3.884, 6.643], [4.212, 0.549, 11.41], [3.105, 3.958, 10.65], [9.495, 9.501, 9.059], [7.973, 9.884, 5.519], [5.726, 4.216, 5.919], [7.394, 2.097, 5.786], [3.8, 10.243, 7.748], [9.742, 4.421, 17.54], [7.485, 3.846, 7.836], [7.328, 5.812, 9.59], [7.238, 3.66, 6.223], [0.405, 1.994, 7.003], [10.583, 2.516, 11.187], [7.116, 4.834, 18.112], [1.698, 5.361, 7.989], [4.837, 7.353, 12.392], [2.68, 9.256, 8.37], [4.792, 3.684, 13.112], [3.309, 9.745, 11.291], [8.284, 1.709, 10.224], [7.784, 0.582, 7.849], [1.443, 4.853, 6.459], [3.001, 4.612, 5.948], [7.982, 3.688, 15.876], [8.394, 4.509, 5.444], [8.338, 4.94, 8.694], [3.43, 1.327, 7.643], [1.965, 6.646, 8.928], [0.536, 7.417, 8.985], [9.284, 7.41, 12.952], [4.382, 4.26, 8.246], [9.305, 4.183, 9.769], [0.031, 8.687, 8.115], [7.431, 8.528, 7.691], [2.443, 9.699, 9.906], [4.184, 8.412, 11.368], [6.173, 6.891, 11.622], [0.649, 3.451, 6.366], [0.347, 5.81, 5.655], [7.021, 9.703, 10.037], [4.195, 2.248, 6.555], [9.213, 5.822, 5.97], [9.158, 5.789, 7.597], [6.032, 3.39, 12.2], [9.852, 1.128, 6.122], [5.059, 7.774, 13.894], [2.688, 5.249, 11.585], [8.248, 0.815, 6.295], [3.086, 7.684, 8.31], [8.273, 8.459, 6.276], [10.147, 2.132, 8.398], [1.122, 9.129, 13.491], [4.195, 3.426, 9.616], [3.798, 1.894, 9.115], [8.981, 2.54, 15.291], [7.271, 4.523, 12.027], [3.811, 6.067, 12.393], [9.226, 0.932, 21.934], [5.302, 9.768, 22.635], [5.191, 5.509, 20.112], [4.028, 2.626, 23.832], [5.502, 6.089, 22.322], [8.591, 9.64, 20.348], [9.625, 7.749, 21.518], [1.966, 8.428, 18.614], [8.035, 1.214, 15.237], [8.748, 9.018, 16.166], [3.444, 2.516, 19.767], [2.922, 7.651, 23.579], [6.05, 9.495, 16.579], [1.134, 4.302, 22.139], [5.396, 2.556, 22.292], [7.856, 0.889, 23.47], [0.464, 6.298, 22.122], [0.546, 10.428, 14.313], [8.467, 6.347, 16.328], [7.729, 1.047, 19.952], [2.682, 4.305, 23.442], [3.483, 9.606, 24.027], [8.946, 3.781, 21.668], [7.305, 6.723, 21.255], [10.563, 2.5, 22.399], [2.281, 0.886, 20.028], [6.101, 8.037, 23.124], [6.95, 5.876, 23.82], [3.888, 4.209, 21.797], [6.416, 4.274, 21.915], [1.346, 3.997, 18.916], [8.816, 9.41, 23.433], [1.227, 8.246, 22.669], [0.37, 5.742, 18.718], [3.932, 4.669, 17.978], [8.46, 7.731, 19.728], [7.502, 4.334, 20.145], [8.077, 7.51, 22.994], [2.847, 1.415, 15.518], [9.224, 2.559, 23.952], [3.406, 10.137, 18.812], [1.551, 2.635, 24.004], [1.652, 6.06, 23.883], [1.206, 0.643, 22.464], [5.668, 9.407, 20.591], [7.798, 0.03, 16.835], [1.524, 1.31, 18.104], [9.068, 0.764, 18.226], [10.313, 9.739, 21.871], [3.955, 7.679, 21.921], [1.195, 9.581, 20.18], [3.187, 4.48, 19.838], [6.239, -0.054, 24.21], [5.34, 6.147, 18.161], [6.75, 7.716, 18.591], [6.329, 2.606, 20.228], [1.363, 9.304, 16.954], [5.292, 9.28, 18.735], [10.394, 2.536, 18.469], [0.577, 1.979, 20.384], [7.988, 4.202, 23.318], [6.472, 0.534, 18.473], [6.519, 0.827, 21.906], [1.654, 6.277, 20.238], [9.16, 5.713, 19.81], [6.749, 2.641, 23.8], [9.38, 5.935, 23.33], [3.905, 0.829, 21.956], [4.107, 5.917, 23.841], [1.25, 0.645, 16.183], [2.781, 1.025, 23.603], [8.633, 2.83, 19.4], [9.958, 4.422, 12.408], [10.287, 2.17, 16.242], [6.804, 7.784, 15.38], [10.189, 7.771, 18.581], [5.542, 6.237, 16.206], [3.274, 6.069, 15.167], [4.514, 2.177, 17.401], [8.856, 0.454, 12.631], [6.14, 1.074, 10.416], [9.529, 2.895, 13.828], [6.649, 1.919, 12.349], [10.403, 7.638, 16.065], [1.503, 6.637, 17.286], [8.041, 8.209, 13.524], [2.685, 2.077, 13.014], [2.226, 9.802, 12.5], [9.923, 6.256, 13.869], [3.941, 7.667, 18.381]]}, "run_times": ["melt and quench of 2 cells with the learned potential PET-MAD, 64 runs (162 atoms): 2,029 to 4,530 s each on 4 vCPUs (AMD EPYC, Intel Xeon).", "r²SCAN relaxation, 128 runs (162 atoms): 105 to 1,453 s each on 16 vCPUs (AMD EPYC, Intel Xeon).", "HSE06 single point, 4 runs (162 atoms): 361 to 460 s each on 16 vCPUs (AMD EPYC)."]}